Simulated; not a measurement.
{"formula": "BaCaMg2Ni", "space_group": "P4/mmm", "property": "magnetic moments under pressure", "method": {"name": "r²SCAN, from cells of slightly less and more volume with the shape and atoms relaxed, at 0 K", "program": "dft", "known_error": "In our tests of r²SCAN on three strongly magnetic metals, the net moment's fall with pressure was within 12% of the measured one in two of them, but three times too small in YFe₂, and in 29 crystals whose d ln m/d ln V was 1 or more, another meta-GGA found no magnetic order in half, and typically differed by a factor of two in the rest."}, "notes": ["The remaining notes are on the crystal's structure and ground state.", "r²SCAN can give a metal moments that are too large, or that the real one lacks, and can choose the wrong order."], "structure": {"cell": {"a": 5.237, "c": 5.266}, "sites": [["Ba", "1a", 0, 0, 0], ["Ca", "1c", 0.5, 0.5, 0], ["Mg", "2e", 0, 0.5, 0.5], ["Ni", "1d", 0.5, 0.5, 0.5]], "relaxed_in": "r²SCAN", "starting_structure": "a calculated one from the Alexandria database"}, "values": {"log_moment_slope_with_log_volume": 0.95, "hydrostatic_bulk_modulus_GPa": 30.3}, "ground_state": {"method": "r²SCAN", "program": "dft", "energy_above_hull_meV_per_atom": 89, "magnetic_order": "ferromagnetic"}, "notes_on_the_results": {"notes": ["With 2% less and more volume (steps of 0.02 in ln V), and the shape and atoms relaxed, in the same magnetic order, the pressure changes by +0.63 and −0.58 GPa, which is a bulk modulus of 30.3 GPa. Each 1% of volume changes a by 0.34% and c by 0.33%.", "The integral of the spin density's size, which is 0.26 μB per atom, changes by −1.99% when squeezed and by +1.82% when stretched, so d ln m/d ln V is 0.95. The net moment changes by +0.003 and −0.006 μB per formula unit."]}, "run_times": {"this_property": ["r²SCAN relaxation in a fixed cell, 7 runs (5 atoms, 588 k-points, spin-polarised, 1 step): 8 to 30 s each on 16 vCPUs, summing to 2.1 min."]}}